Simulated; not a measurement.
{"formula": "Ca4HoO(BO3)3", "space_group": "Cm", "property": "relaxed structure and formation energy", "method": {"name": "r²SCAN", "program": "our DFT code", "known_error": "On compounds of trivalent lanthanides with 4f in the core in our tests, it missed measured volumes by 1.5% and five formation enthalpies by 0.1 eV per atom on average. Its competing phases and elements may have used any of our builds. Put on one zero, their energies agreed within 0.13 meV per atom in nine of ten, but about one magnetic run in fifty ended in another state."}, "notes": ["A learned potential took the relaxation's first steps, and DFT finished it. No distortion of lower symmetry was looked for, except any that an order of spins or orbitals brings, so the crystal may be unstable against one.", "The hull is built from a list of measured and predicted phases of these elements, in the same method. Most of those were relaxed by a learned potential and then loosely by DFT, which in a few left the potential's cell as it was.", "A label such as Ca1 counts that element's sites, in the structure's order.", "Our list of phases has no other structure of this formula, so none was compared.", "Ho is calculated as trivalent, with its 4f electrons held in the core, so their moment and levels are left out. Its PAW file is pslibrary's, regenerated with an added f projector that was set by agreement with VASP.", "Holding 4f in the core leaves false steps in formation energy from one lanthanide to the next. In our tests against measurement, and relative to La₂O₃, the sesquioxides in plain r²SCAN are bound too weakly by 0.4 eV for each Pr, 0.25 for Nd and 0.1 for Sm, and too strongly by up to 0.1 for Tb to Er and 0.2 for Tm. Gd's and Lu's, with 4f in the valence, are 0.15 and 0.2 too weak on that scale. The steps are smaller in alloys. The energy above the hull mostly cancels these steps. A frozen 4f shell overstates the lanthanides' contraction. In our r²SCAN tests against measured cells, insulators' volumes were typically 2% too large with Pr or Nd and 1 to 2% too small with Dy to Tm, against 0.5% too large with Y, La or Lu.", "The gap in r²SCAN is usually too narrow, but the 4f levels that are left out, above all Pr's and Tb's, can really lie inside a wide gap, and make the real one narrower still."], "values": {"formation_energy_eV_per_atom": -3.244, "energy_above_hull_meV_per_atom": 5, "band_gap_eV": 5.13, "gap_is_direct": true, "least_direct_gap_eV": 5.13, "density_g_per_cm3": 3.88, "volume_Å3_per_atom": 12.3, "magnetic_order_without_4f_moments": "none", "dimensions_of_bonding": 3, "is_polar": true, "nearest_neighbours_Å": {"B–O": 1.37, "Ho–O": 2.21, "Ca–O": 2.3}, "neighbours": {"Ca1": "6 O (1 at 2.30, 2 at 2.34 and 3 at 2.35 Å) [CaO₆ octahedron, angles 80 to 103°]", "Ca2": "7 O at 2.33 to 2.79 Å [1 more O at 2.96 Å]", "Ho": "6 O at 2.21 to 2.37 Å [HoO₆ octahedron, angles 77 to 105°]", "B1 and B2": "3 O at 1.37 to 1.39 Å", "O1": "2 Ho at 2.21 and 2.22 Å and 2 Ca at 2.34 Å", "O2": "1 B at 1.38 Å and 2 Ho at 2.30 and 2.37 Å", "O3 and O4": "1 B at 1.37 to 1.38 Å and 3 Ca at 2.30 to 2.43 Å", "O5": "1 B at 1.37 Å and 4 Ca at 2.34 to 2.79 Å", "O6": "1 B at 1.39 Å, 1 Ho at 2.33 Å and 2 Ca at 2.34 and 2.35 Å"}, "shortest_distances_of_other_pairs_Å": {"Ca–B": 2.75, "Ca–Ca": 3.51, "Ho–Ho": 3.51, "Ca–Ho": 3.78}, "lowest_mixture_of_other_formulas": [{"formula": "Ca3(BO3)2", "space_group": "R-3c", "share_of_atoms": 0.611, "formation_energy_eV_per_atom": -3.146, "structure_is_from": "the Materials Project"}, {"formula": "CaHoO(BO3)", "space_group": "Pnma", "share_of_atoms": 0.389, "formation_energy_eV_per_atom": -3.41, "structure_is_by_analogy": true}], "energy_above_that_mixture_meV_per_atom": 5}, "structure": {"cell": {"a": 8.05, "b": 15.956, "c": 3.514, "beta": 101.18}, "sites": [["Ca", "4b", 0, 0.1119, 0], ["Ca", "4b", 0.1198, 0.317, 0.324], ["Ho", "2a", 0.3619, 0, 0.6757], ["B", "2a", 0.7306, 0, 0.3717], ["B", "4b", 0.3078, 0.1936, 0.7534], ["O", "2a", 0.1912, 0, 0.0971], ["O", "2a", 0.556, 0, 0.2751], ["O", "4b", 0.1487, 0.1731, 0.5569], ["O", "4b", 0.3172, 0.4253, 0.42], ["O", "4b", 0.331, 0.2679, 0.9529], ["O", "4b", 0.4432, 0.14, 0.7471]], "relaxed_in": "r²SCAN", "before_relaxation": {"source": "a calculated one from the Open Quantum Materials Database", "space_group": "Cm", "cell": {"a": 8.042, "b": 15.928, "c": 3.498, "beta": 100.98}, "sites": [["Ca", "4b", 0, 0.1118, 0], ["Ca", "4b", 0.1202, 0.318, 0.3286], ["Ho", "2a", 0.3614, 0, 0.6755], ["B", "2a", 0.7315, 0, 0.3731], ["B", "4b", 0.3063, 0.1941, 0.7539], ["O", "2a", 0.1901, 0, 0.0981], ["O", "2a", 0.5558, 0, 0.2765], ["O", "4b", 0.1472, 0.1732, 0.5536], ["O", "4b", 0.3184, 0.4248, 0.4214], ["O", "4b", 0.3275, 0.2693, 0.9519], ["O", "4b", 0.4427, 0.1403, 0.752]]}}, "notes_on_the_results": {"notes": ["Through its 6 O, Ca1 shares edges with 5 Ca, and corners with 2 Ca (Ca–O–Ca 100 to 126°), 2 Ho and 5 B. Through its 7 O, Ca2 shares edges with 5 Ca and 2 B, and corners with 5 Ca, 2 Ho and 3 B. Through its 6 O, Ho shares edges with 2 Ho, and corners with 8 Ca and 4 B. Through its 3 O, B1 shares corners with 6 Ca and 2 Ho. Through its 3 O, B2 shares edges with 2 Ca, and corners with 5 Ca and 1 Ho.", "The formation energy is relative to fcc Ca, hcp Ho (taken without spin, though weak 5d moments would lower that metal by about 20 meV per atom in r²SCAN with 4f frozen), α-rhombohedral B and O₂ molecules.", "The relaxed crystal is itself among the listed phases, one built by analogy with a form of Ca₄ErB₃O₁₀.", "No moments survive from a start with parallel spins.", "The band gap is direct, at Γ."]}, "run_times": {"relaxation_and_ground_state": ["The learned potential PET-OMat, first guess at the structure, which DFT may not use (18 atoms): 11 s on 4 vCPUs (AMD EPYC).", "Our DFT code, r²SCAN single point (18 atoms, 48 k-points, spin-polarised): 23 s on 4 vCPUs (AMD EPYC).", "Our DFT code, r²SCAN single point (18 atoms, 192 k-points): 16 s on 16 vCPUs (AMD EPYC).", "Our DFT code, r²SCAN relaxation (18 atoms, 48 k-points, 5 steps): 10 s on 16 vCPUs (AMD EPYC).", "Our DFT code, r²SCAN single point with band energies (18 atoms, 48 k-points, bands at 94 k-points): 16 s on 16 vCPUs (AMD EPYC).", "Our DFT code, r²SCAN single point with band energies (18 atoms, 48 k-points, bands at 5 k-points): 14 s on 4 vCPUs (AMD EPYC).", "Together these used 14 vCPU-minutes."]}}